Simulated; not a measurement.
{"material": "BiScO₃/LaAl₀.₂₅Sc₀.₇₅O₃ on GdScO₃(001)", "family": "junctions of perovskite oxides", "design": {"substrate": "GdScO3", "face": "001", "first": "BiScO3", "second": "LaAl0.25Sc0.75O3"}, "junction": "BiScO₃/LaAl₀.₂₅Sc₀.₇₅O₃ on GdScO₃(001)", "structure": "perovskite", "substrate": "GdScO₃", "face": "(001)", "method": {"program": "dft", "version": "0.2.0 for most permittivities and relaxations of superlattices", "settings": "PAW at 520 eV. Each layer is relaxed in r²SCAN as a strained bulk crystal. Its band edges are those of a dielectric-dependent hybrid, which is PBE0 with its share of exact exchange set once to the inverse of the layer's electronic permittivity in r²SCAN. r²SCAN adds the shifts from a finer k-mesh and from spin–orbit coupling. The potentials at the atoms of an r²SCAN superlattice line up the two layers, whose middles are held while the interfaces relax, and the barriers are the mean of its two interfaces'."}, "check_against_measurements": {"summary": "The barrier for holes was compared with five measured junctions (Schafranek et al., 2011; Treske et al., 2015; Baniecki et al., 2017; Kim et al., 2019; Hoffmann et al., 2026), which are too few for a verdict. Two of the five are photoemission values that their authors think 0.3 and 0.4 eV too small, and two more junctions were left out since laboratories disagree. Its mean error was 0.58 eV in a value, more than the measured values' mean size of 0.34 eV, and 0.43 eV in a change between two junctions, which beats predicting no change (0.73 eV) only through one of the five. Two barriers calculated as 1.1 eV were measured as 0.16 and 0.30 eV, and one calculated as −0.54 eV as 0.15 eV. HSE06, which hadn't been chosen beforehand, did better on the same five, with 0.37 eV in a value and 0.16 eV in a change. The barrier for electrons did worse than predicting no change, with a mean error of 1.2 eV on six junctions, whose values were derived from valence offsets and gaps, or from tunnelling fits that their authors call underestimates (Kim et al., 2017 and 2019; Cho et al., 2021). Alloys and the gaps are unchecked.", "properties": {"barrier for holes": {"bar": "missed, with too few cases, an error in a change of 0.43 eV, against a bar of 0.35 and 0.73 for predicting no change, and an error in a value of 0.58 eV, against a bar of 0.17", "least_change_taken_as_resolved": "0.75 eV"}}, "failed": {"barrier for electrons": "an error in a change of 0.83 eV, against a bar of 0.13 and 0.27 for predicting no change"}}, "warnings": "An alloy is one small ordered cell, the interfaces are undoped, and the atoms don't vibrate. Whether a layer could be grown, or would relax its strain, separate or take another structure, is untested. Each bulk layer keeps a centre of inversion, so a ferroelectric is calculated unpolarised. The superlattice's free planes can polarise. In five junctions with a titanate, barring their moves in the plane changed the r²SCAN line-up by up to 0.05 eV. Relaxed in the DFT code's r²SCAN, eleven alloys' lattice constants lay from 0.1% below to 0.8% above the interpolated ones, so an alloy's strains can be out by that much. Two B cations in equal amounts are in rock-salt order, whose gap may be far from a random alloy's. The layers share an AO plane at one interface and a BO₂ plane at the other, and the barriers are the mean of the two. Those planes leave no charge even where the cations' valences differ, so any electron gas is left out.", "definitions": "The barrier for electrons is the second layer's conduction edge less the first's, and that for holes is the first's valence edge less the second's. Of the four methods, the last is the result, and the only one that the check against measurements speaks of. The substrate only sets the lattice in the plane. Strain is positive under tension, against a lattice that in an alloy is interpolated linearly between calculated ones.", "barriers_from_the_first_layer_into_the_second_eV": {"r²SCAN": {"electrons": 0.766, "holes": 0.482}, "HSE06": {"electrons": 1.161, "holes": 0.751}, "dielectric-dependent hybrid": {"electrons": 1.293, "holes": 0.944}, "that hybrid with spin–orbit coupling": {"electrons": 1.82, "holes": 0.904}}, "calculated_alignment": "straddling (type I)", "layers": [{"material": "BiScO₃", "is_an_ordered_model_of_an_alloy": false, "strains_along_the_cell_vectors_in_the_plane_percent": [-1.69, -1.69], "principal_strains_in_the_plane_percent": [-1.69, -1.69], "strain_along_the_growth_percent": 1.4, "mean_bonds_A": {"Sc–O": 2.106}, "mean_B_O_B_angles_degrees": {"in the plane": 143.1, "across the plane": 144.8}, "electronic_permittivity_r2scan": 6.05, "share_of_exact_exchange": 0.165, "orbitals_of_the_edges_r2scan": {"valence": {"O 2p": 0.761, "Sc 3d": 0.027, "Bi 6s": 0.192, "Bi 6p": 0.011}, "conduction": {"O 2s": 0.13, "O 2p": 0.11, "Sc 3s": 0.006, "Sc 4s": 0.012, "Sc 3d": 0.233, "Bi 6p": 0.508}}, "gap_eV": {"r²SCAN": 3.311, "HSE06": 3.962, "dielectric-dependent hybrid": 4.062, "that hybrid with spin–orbit coupling": 3.573}, "structure_before_relaxing_A": {"symbols": ["O", "O", "O", "O", "O", "O", "O", "O", "O", "O", "O", "O", "Sc", "Sc", "Sc", "Sc", "Bi", "Bi", "Bi", "Bi"], "cell": [[5.601, 0.0, 0.0], [0.0, 5.601, 0.0], [0.0, 0.0, 8.139575]], "positions": [[1.260225, 1.540275, -0.203484], [4.060725, 1.260225, 0.203484], [1.540275, 4.340775, -0.203484], [4.340775, 4.060725, 0.203484], [0.280058, 0.0, 2.034894], [2.520442, 2.8005, 2.034894], [1.260225, 1.540275, 4.273271], [4.060725, 1.260225, 3.866304], [1.540275, 4.340775, 4.273271], [4.340775, 4.060725, 3.866304], [-0.280058, 0.0, 6.104682], [3.080558, 2.8005, 6.104682], [0.0, 0.0, 0.0], [2.8005, 2.8005, 0.0], [0.0, 0.0, 4.069788], [2.8005, 2.8005, 4.069788], [2.8005, 0.0, 2.034894], [0.0, 2.8005, 2.034894], [2.8005, 0.0, 6.104682], [0.0, 2.8005, 6.104682]]}, "structure_after_relaxing_A": {"symbols": ["O", "O", "O", "O", "O", "O", "O", "O", "O", "O", "O", "O", "Sc", "Sc", "Sc", "Sc", "Bi", "Bi", "Bi", "Bi"], "cell": [[5.601, 0.0, 0.0], [0.0, 5.601, 0.0], [0.0, 0.0, 8.169811]], "positions": [[1.051823, 1.729539, 7.713711], [3.852323, 1.070961, 0.456099], [1.748677, 4.530039, 7.713711], [4.549177, 3.871461, 0.456099], [0.62665, 0.161076, 2.042453], [2.17385, 2.961576, 2.042453], [1.051823, 1.729539, 4.541005], [3.852323, 1.070961, 3.628806], [1.748677, 4.530039, 4.541005], [4.549177, 3.871461, 3.628806], [4.97435, -0.161076, 6.127358], [3.42715, 2.639424, 6.127358], [0.0, 0.0, 0.0], [2.8005, 2.8005, 0.0], [-0.0, 0.0, 4.084905], [2.8005, 2.8005, 4.084905], [2.853301, -0.203654, 2.042453], [-0.052801, 2.596846, 2.042453], [2.747699, 0.203654, 6.127358], [0.052801, 3.004154, 6.127358]]}}, {"material": "LaAl₀.₂₅Sc₀.₇₅O₃", "is_an_ordered_model_of_an_alloy": true, "strains_along_the_cell_vectors_in_the_plane_percent": [-0.69, -0.69], "principal_strains_in_the_plane_percent": [-0.69, -0.69], "strain_along_the_growth_percent": 0.81, "mean_bonds_A": {"Al–O": 1.947, "Sc–O": 2.082}, "mean_B_O_B_angles_degrees": {"in the plane": 152.7, "across the plane": 153.2}, "electronic_permittivity_r2scan": 4.59, "share_of_exact_exchange": 0.218, "orbitals_of_the_edges_r2scan": {"valence": {"O 2p": 0.972, "La 5p": 0.009, "La 5d": 0.009}, "conduction": {"O 2p": 0.036, "Sc 3d": 0.55, "La 5d": 0.145, "La 4f": 0.267}}, "gap_eV": {"r²SCAN": 4.559, "HSE06": 5.873, "dielectric-dependent hybrid": 6.299, "that hybrid with spin–orbit coupling": 6.298}, "structure_before_relaxing_A": {"symbols": ["O", "O", "O", "O", "O", "O", "O", "O", "O", "O", "O", "O", "Al", "Sc", "Sc", "Sc", "La", "La", "La", "La"], "cell": [[5.601, 0.0, 0.0], [0.0, 5.601, 0.0], [0.0, 0.0, 8.01028]], "positions": [[1.260225, 1.540275, -0.200236], [4.060725, 1.260225, 0.200236], [1.540275, 4.340775, -0.200236], [4.340775, 4.060725, 0.200236], [0.280079, 0.0, 2.00257], [2.520421, 2.8005, 2.00257], [1.260225, 1.540275, 4.205376], [4.060725, 1.260225, 3.804904], [1.540275, 4.340775, 4.205376], [4.340775, 4.060725, 3.804904], [-0.280079, 0.0, 6.00771], [3.080579, 2.8005, 6.00771], [0.0, 0.0, 0.0], [2.8005, 2.8005, 0.0], [0.0, 0.0, 4.00514], [2.8005, 2.8005, 4.00514], [2.8005, 0.0, 2.00257], [0.0, 2.8005, 2.00257], [2.8005, 0.0, 6.00771], [0.0, 2.8005, 6.00771]]}, "structure_after_relaxing_A": {"symbols": ["O", "O", "O", "O", "O", "O", "O", "O", "O", "O", "O", "O", "Al", "Sc", "Sc", "Sc", "La", "La", "La", "La"], "cell": [[5.601, 0.0, 0.0], [0.0, 5.601, 0.0], [0.02376, 0.013087, 8.04198]], "positions": [[1.208797, 1.511561, 7.706639], [4.119659, 1.190147, 0.33912], [1.505102, 4.42394, 7.70286], [4.415963, 4.102526, 0.335342], [0.464299, 0.103417, 1.914119], [2.334936, 2.921465, 1.998808], [1.116638, 1.701062, 4.387717], [3.920893, 1.108276, 3.636448], [1.703868, 4.505811, 4.405532], [4.508123, 3.913025, 3.654263], [5.160461, -0.090329, 6.127861], [3.289824, 2.692623, 6.043172], [-0.0, -0.0, 0.0], [2.8005, 2.8005, -0.0], [0.01188, 0.006544, 4.02099], [2.81238, 2.807044, 4.02099], [2.848457, -0.163316, 1.960067], [-0.032022, 2.616694, 1.957907], [2.776303, 0.176404, 6.081913], [0.055782, 2.997393, 6.084073]]}}], "superlattice": {"thicknesses_A": {"BiScO₃": 22.5, "LaAl₀.₂₅Sc₀.₇₅O₃": 26.1}, "atoms_held": [1, 3, 6, 8, 11, 14, 17, 20, 23, 26, 29, 31, 34, 36, 39, 42, 45, 48, 51, 53, 56, 59, 63, 66, 70, 73, 76, 79, 82, 85, 89, 92, 95, 98, 102, 105, 108, 111, 115, 118], "structure_before_relaxing_A": {"symbols": ["O", "O", "O", "O", "O", "O", "O", "O", "O", "O", "O", "O", "O", "O", "O", "O", "O", "O", "O", "O", "O", "O", "O", "O", "O", "O", "O", "O", "O", "O", "O", "O", "O", "Sc", "Sc", "Sc", "Sc", "Sc", "Sc", "Sc", "Sc", "Sc", "Sc", "Sc", "Bi", "Bi", "Bi", "Bi", "Bi", "Bi", "Bi", "Bi", "Bi", "Bi", "Bi", "O", "O", "O", "O", "O", "O", "O", "O", "O", "O", "O", "O", "O", "O", "O", "O", "O", "O", "O", "O", "O", "O", "O", "O", "O", "O", "O", "O", "O", "O", "O", "O", "O", "O", "O", "O", "O", "O", "O", "Al", "Al", "Al", "Sc", "Sc", "Sc", "Sc", "Sc", "Sc", "Sc", "Sc", "Sc", "Sc", "La", "La", "La", "La", "La", "La", "La", "La", "La", "La", "La", "La", "La"], "cell": [[5.601, 0.0, 0.0], [0.0, 5.601, 0.0], [0.07722, 0.042533, 48.603415]], "positions": [[1.129043, 1.772072, 48.147315], [1.051823, 1.729539, 7.713711], [1.051823, 1.729539, 15.883522], [3.852323, 1.070961, 8.62591], [3.852323, 1.070961, 16.795721], [1.825897, 4.572572, 48.147315], [1.748677, 4.530039, 7.713711], [1.748677, 4.530039, 15.883522], [4.549177, 3.871461, 8.62591], [4.549177, 3.871461, 16.795721], [0.62665, 0.161076, 2.042453], [0.62665, 0.161076, 10.212264], [0.62665, 0.161076, 18.382075], [2.17385, 2.961576, 2.042453], [2.17385, 2.961576, 10.212264], [2.17385, 2.961576, 18.382075], [1.051823, 1.729539, 4.541005], [1.051823, 1.729539, 12.710816], [1.051823, 1.729539, 20.880627], [3.852323, 1.070961, 3.628806], [3.852323, 1.070961, 11.798617], [3.852323, 1.070961, 19.968428], [1.748677, 4.530039, 4.541005], [1.748677, 4.530039, 12.710816], [1.748677, 4.530039, 20.880627], [4.549177, 3.871461, 3.628806], [4.549177, 3.871461, 11.798617], [4.549177, 3.871461, 19.968428], [4.97435, 5.439924, 6.127358], [4.97435, 5.439924, 14.297169], [3.42715, 2.639424, 6.127358], [3.42715, 2.639424, 14.297169], [3.42715, 2.639424, 22.46698], [-0.0, -0.0, 0.0], [5.601, 5.601, 8.169811], [5.601, 5.601, 16.339622], [2.8005, 2.8005, 8.169811], [2.8005, 2.8005, 16.339622], [5.601, 5.601, 4.084905], [5.601, 5.601, 12.254716], [5.601, 5.601, 20.424527], [2.8005, 2.8005, 4.084905], [2.8005, 2.8005, 12.254716], [2.8005, 2.8005, 20.424527], [2.853301, 5.397346, 2.042453], [2.853301, 5.397346, 10.212264], [2.853301, 5.397346, 18.382075], [5.548199, 2.596846, 2.042453], [5.548199, 2.596846, 10.212264], [5.548199, 2.596846, 18.382075], [2.747699, 0.203654, 6.127358], [2.747699, 0.203654, 14.297169], [0.052801, 3.004154, 6.127358], [0.052801, 3.004154, 14.297169], [0.052801, 3.004154, 22.46698], [1.190977, 1.501746, 24.142134], [1.214737, 1.514833, 32.184114], [1.238497, 1.52792, 40.226094], [4.125599, 1.193419, 24.816595], [4.149359, 1.206506, 32.858575], [4.173119, 1.219593, 40.900555], [4.119659, 1.190147, 0.33912], [1.487282, 4.414125, 24.138355], [1.511042, 4.427212, 32.180335], [1.534802, 4.440299, 40.222315], [4.421903, 4.105798, 24.812817], [4.445663, 4.118885, 32.854797], [4.469423, 4.131972, 40.896777], [4.415963, 4.102526, 0.335342], [0.470239, 0.106689, 26.391594], [0.493999, 0.119776, 34.433574], [0.517759, 0.132863, 42.475554], [2.340876, 2.924737, 26.476283], [2.364636, 2.937824, 34.518263], [2.388396, 2.950911, 42.560243], [1.122578, 1.704334, 28.865192], [1.146338, 1.717421, 36.907172], [1.170098, 1.730508, 44.949152], [3.926833, 1.111548, 28.113923], [3.950593, 1.124635, 36.155903], [3.974353, 1.137722, 44.197883], [1.709808, 4.509083, 28.883007], [1.733568, 4.52217, 36.924987], [1.757328, 4.535257, 44.966967], [4.514063, 3.916297, 28.131738], [4.537823, 3.929384, 36.173718], [4.561583, 3.942471, 44.215698], [5.142641, 5.500856, 22.563356], [5.166401, 5.513943, 30.605336], [5.190161, 5.52703, 38.647316], [5.213921, 5.540117, 46.689296], [3.295764, 2.695895, 30.520647], [3.319524, 2.708982, 38.562627], [3.343284, 2.722069, 46.604607], [5.60694, 5.604272, 24.477475], [5.6307, 5.617359, 32.519455], [5.65446, 5.630446, 40.561435], [2.80644, 2.803772, 24.477475], [2.8302, 2.816859, 32.519455], [2.85396, 2.829946, 40.561435], [2.8005, 2.8005, -0.0], [5.61882, 5.610816, 28.498465], [5.64258, 5.623903, 36.540445], [5.66634, 5.63699, 44.582425], [2.81832, 2.810316, 28.498465], [2.84208, 2.823403, 36.540445], [2.86584, 2.83649, 44.582425], [2.854397, 5.440956, 26.437542], [2.878157, 5.454043, 34.479522], [2.901917, 5.46713, 42.521502], [5.574918, 2.619966, 26.435382], [5.598678, 2.633053, 34.477362], [5.622438, 2.64614, 42.519342], [2.758483, 0.166589, 22.517408], [2.782243, 0.179676, 30.559388], [2.806003, 0.192763, 38.601368], [2.829763, 0.20585, 46.643348], [0.061722, 3.000665, 30.561548], [0.085482, 3.013752, 38.603528], [0.109242, 3.026839, 46.645508]]}, "structure_after_relaxing_A": {"symbols": ["O", "O", "O", "O", "O", "O", "O", "O", "O", "O", "O", "O", "O", "O", "O", "O", "O", "O", "O", "O", "O", "O", "O", "O", "O", "O", "O", "O", "O", "O", "O", "O", "O", "Sc", "Sc", "Sc", "Sc", "Sc", "Sc", "Sc", "Sc", "Sc", "Sc", "Sc", "Bi", "Bi", "Bi", "Bi", "Bi", "Bi", "Bi", "Bi", "Bi", "Bi", "Bi", "O", "O", "O", "O", "O", "O", "O", "O", "O", "O", "O", "O", "O", "O", "O", "O", "O", "O", "O", "O", "O", "O", "O", "O", "O", "O", "O", "O", "O", "O", "O", "O", "O", "O", "O", "O", "O", "O", "O", "Al", "Al", "Al", "Sc", "Sc", "Sc", "Sc", "Sc", "Sc", "Sc", "Sc", "Sc", "Sc", "La", "La", "La", "La", "La", "La", "La", "La", "La", "La", "La", "La", "La"], "cell": [[5.601, 0.0, 0.0], [0.0, 5.601, 0.0], [0.07722, 0.042533, 48.603415]], "positions": [[1.213029, 1.682136, 48.178103], [1.051823, 1.729539, 7.713711], [1.055721, 1.727622, 15.881974], [3.852323, 1.070961, 8.62591], [3.858545, 1.075578, 16.823764], [1.724054, 4.481118, 48.177955], [1.748677, 4.530039, 7.713711], [1.7509, 4.531341, 15.884808], [4.549177, 3.871461, 8.62591], [4.563638, 3.864443, 16.800998], [0.626096, 0.158505, 2.091668], [0.62665, 0.161076, 10.212264], [0.624718, 0.178174, 18.398511], [2.162381, 2.956836, 2.095389], [2.17385, 2.961576, 10.212264], [2.166895, 2.948884, 18.372258], [1.049469, 1.729245, 4.567271], [1.051823, 1.729539, 12.710816], [1.101399, 1.68714, 20.950359], [3.843538, 1.068875, 3.648325], [3.852323, 1.070961, 11.798617], [3.815223, 1.026072, 20.054392], [1.745273, 4.530878, 4.565855], [1.748677, 4.530039, 12.710816], [1.69655, 4.486203, 20.859065], [4.551229, 3.868659, 3.65039], [4.549177, 3.871461, 11.798617], [4.538402, 3.86541, 20.004902], [4.971409, 5.443602, 6.141533], [4.97435, 5.439924, 14.297169], [3.426845, 2.642619, 6.141483], [3.42715, 2.639424, 14.297169], [3.367388, 2.671051, 22.437802], [0.010631, -0.001941, 0.048462], [5.601, 5.601, 8.169811], [5.603662, 5.60428, 16.350601], [2.8005, 2.8005, 8.169811], [2.801366, 2.801954, 16.341266], [5.599661, 5.603027, 4.110935], [5.601, 5.601, 12.254716], [5.607566, 5.596567, 20.474229], [2.794584, 2.802693, 4.112254], [2.8005, 2.8005, 12.254716], [2.777234, 2.802864, 20.414007], [2.846011, 5.40573, 2.071945], [2.853301, 5.397346, 10.212264], [2.844725, 5.406884, 18.415977], [5.54206, 2.604366, 2.070097], [5.548199, 2.596846, 10.212264], [5.543771, 2.60661, 18.392804], [2.745005, 0.207995, 6.14187], [2.747699, 0.203654, 14.297169], [0.051527, 3.008382, 6.142159], [0.052801, 3.004154, 14.297169], [0.055401, 3.004837, 22.524078], [1.130224, 1.557683, 24.096116], [1.214737, 1.514833, 32.184114], [1.240353, 1.52828, 40.214451], [4.07686, 1.171482, 24.807777], [4.149359, 1.206506, 32.858575], [4.174073, 1.222429, 40.884156], [3.837927, 1.037003, 0.451673], [1.512288, 4.458907, 24.154377], [1.511042, 4.427212, 32.180335], [1.532878, 4.438196, 40.212769], [4.423612, 4.104756, 24.819641], [4.445663, 4.118885, 32.854797], [4.465793, 4.135031, 40.8816], [4.546549, 3.839259, 0.451695], [0.464238, 0.13497, 26.370967], [0.493999, 0.119776, 34.433574], [0.519822, 0.133024, 42.444706], [2.345151, 2.90869, 26.452384], [2.364636, 2.937824, 34.518263], [2.385046, 2.953061, 42.547368], [1.124058, 1.704111, 28.862356], [1.146338, 1.717421, 36.907172], [1.197581, 1.711111, 44.924928], [3.924995, 1.111667, 28.119249], [3.950593, 1.124635, 36.155903], [3.993195, 1.163996, 44.148136], [1.710201, 4.511426, 28.865426], [1.733568, 4.52217, 36.924987], [1.739864, 4.522674, 44.932281], [4.51265, 3.919657, 28.114715], [4.537823, 3.929384, 36.173718], [4.547639, 3.958352, 44.157616], [5.128548, 5.475528, 22.550046], [5.166702, 5.512114, 30.599839], [5.190161, 5.52703, 38.647316], [5.152944, 5.503666, 46.604829], [3.293541, 2.700862, 30.515028], [3.319524, 2.708982, 38.562627], [3.387811, 2.703124, 46.619933], [5.582865, 5.606296, 24.45579], [5.6307, 5.617359, 32.519455], [5.653611, 5.632127, 40.54653], [2.817446, 2.822262, 24.447732], [2.8302, 2.816859, 32.519455], [2.854072, 2.830503, 40.554405], [2.771364, 2.797661, 0.05705], [5.615873, 5.613737, 28.49129], [5.64258, 5.623903, 36.540445], [5.66256, 5.641683, 44.525889], [2.818482, 2.809446, 28.487232], [2.84208, 2.823403, 36.540445], [2.879165, 2.847792, 44.569772], [2.849407, 5.436714, 26.442377], [2.878157, 5.454043, 34.479522], [2.901845, 5.468775, 42.499742], [5.573686, 2.617407, 26.412304], [5.598678, 2.633053, 34.477362], [5.625807, 2.651482, 42.490808], [2.745787, 0.190426, 22.51183], [2.780263, 0.180358, 30.553402], [2.806003, 0.192763, 38.601368], [2.811571, 0.259196, 46.585919], [0.061178, 2.999853, 30.557706], [0.085482, 3.013752, 38.603528], [0.127863, 3.062339, 46.580984]]}}, "run_times": ["r²SCAN relaxation of a strained layer in the DFT code, 4 runs (20 atoms): 51 to 228 s each on 16 vCPUs (AMD EPYC, Intel Xeon).", "r²SCAN bands and permittivity of a strained layer in the DFT code, 2 runs (20 atoms): 107 to 109 s each on 16 vCPUs (AMD EPYC, Intel Xeon).", "r²SCAN, HSE06, dielectric-dependent hybrid and spin–orbit levels of a strained layer in the DFT code, 2 runs (20 atoms): 232 to 233 s each on 16 vCPUs (AMD EPYC, Intel Xeon).", "r²SCAN relaxation of the superlattice (120 atoms): 323 s on 16 vCPUs (Intel Xeon)."]}